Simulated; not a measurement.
{"formula": "Ca2ZnAl", "space_group": "P4/mmm", "property": "plasma frequency and Fermi velocity", "method": {"name": "r²SCAN", "program": "The DFT code and BoltzTraP2 26.3.1", "known_error": "In our tests on 28 metals, its plasma frequencies missed the measured ones by 13% in the median and were mostly too high, most of all in the magnets Fe and FeSn, at 1.7 and 2.6 times the measured."}, "notes": ["BoltzTraP2 interpolated the bands from 3276 irreducible k-points. The sums over the Fermi surface are at 300 K, without spin–orbit coupling. The plasma frequency is Drude's, unscreened. All electrons are taken to have one mean free path λ, which isn't calculated. Correlations that make electrons heavier are left out."], "values": {"plasma_frequency_eV": 4.44, "rms_fermi_velocity_1e5_m_per_s": 6.65, "resistivity_times_mean_free_path_1e-16_ohm_m2": 17.9, "lowest_plasma_frequency_eV": 3.65, "highest_plasma_frequency_eV": 5.69, "resistivity_times_mean_free_path_along_best_axis_1e-16_ohm_m2": 11.9, "resistivity_times_mean_free_path_along_worst_axis_1e-16_ohm_m2": 24.1}, "structure": {"cell": {"a": 5.278, "c": 3.618}, "sites": [["Ca", "2e", 0, 0.5, 0.5], ["Zn", "1a", 0, 0, 0], ["Al", "1c", 0.5, 0.5, 0]], "relaxed_in": "r²SCAN", "starting_structure": "a calculated one from the Alexandria database"}, "ground_state": {"method": "r²SCAN", "program": "dft", "energy_above_hull_meV_per_atom": 63, "magnetic_order": "none"}, "notes_on_the_results": {"notes": ["The plasma frequency is 3.65 eV in the ab plane and 5.69 along c, with a root mean square of 4.44. On their own k-mesh, these sums have 0.43 states per eV and atom at the Fermi level.", "The resistivity times λ is 24.1 × 10⁻¹⁶ Ω m² in the ab plane and 11.9 along c, with a harmonic mean of 17.9.", "The remaining notes are on the crystal's structure and ground state.", "Another structure of this formula, one from Alexandria in space group Amm2, lies 20 meV per atom below the crystal."]}, "run_times": {"this_property": ["r²SCAN single point with band energies, 7 runs (4 atoms, 432 k-points): from 14 s (bands at 84 k-points) to 21 s (bands at 195 k-points) on 4 vCPUs (Intel Xeon), summing to 1.9 min.", "r²SCAN single point with band energies, 2 runs (4 atoms, 432 k-points): 5 s (bands at 1,254 k-points) and 17 s (bands at 3,276 k-points) on 16 vCPUs.", "BoltzTraP2, band interpolation and Boltzmann transport, 4 runs (4 atoms, 4 bands): from 5 s (84 irreducible k-points) to 13 s (1,254 irreducible k-points) on 4 vCPUs (AMD EPYC), summing to 31 s.", "BoltzTraP2, band interpolation and Boltzmann transport (4 atoms, 4 bands, 3,276 irreducible k-points): 47 s on 32 vCPUs (AMD EPYC).", "Together these used 41 vCPU-minutes."]}}